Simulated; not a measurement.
{"formula": "C16H11NO3", "space_group": "P-1", "property": "electric field gradients and quadrupole couplings", "method": {"name": "r²SCAN+rVV10", "program": "dft", "known_error": "In our tests on 74 crystals, 83 quadrupole couplings of various elements lay typically 10% from the measured ones, and within 25% four times in five, though small ones can be far off."}, "notes": ["The gradients are for atoms at rest. Vzz is the tensor's principal value of largest size. A coupling is the size of eQVzz/h, for the isotope's tabulated quadrupole moment Q (Stone, IAEA, INDC(NDS)-0833, 2021). A site's number counts its element's sites in the structure's order.", "Our tests had no ²H, and no ¹⁴N in a molecule. Where water or a CH₃, NH₃ or NH₄ group turns, a measured coupling is an average, and can be far smaller.", "The remaining notes are on the crystal's structure and ground state.", "In a crystal of molecules, the gap in r²SCAN+rVV10 was typically 35 to 45% narrower than by G₀W₀ in our tests."], "caution": "Some of these results are doubtful; see the notes after them.", "structure": {"cell": {"a": 6.977, "b": 8.485, "c": 10.198, "alpha": 92.15, "beta": 95.96, "gamma": 98.35}, "sites": [["C", "2i", 0.0001, 0.4426, 0.1983], ["C", "2i", 0.0865, 0.2418, 0.8214], ["C", "2i", 0.0832, 0.7168, 0.1382], ["C", "2i", 0.1233, 0.5598, 0.1447], ["C", "2i", 0.1684, 0.5131, 0.7569], ["C", "2i", 0.2125, 0.359, 0.7677], ["C", "2i", 0.1961, 0.8529, 0.5582], ["C", "2i", 0.2276, 0.7328, 0.4701], ["C", "2i", 0.2455, 0.8075, 0.0796], ["C", "2i", 0.3095, 0.0634, 0.2383], ["C", "2i", 0.3457, 0.9218, 0.6523], ["C", "2i", 0.3617, 0.9665, 0.1253], ["C", "2i", 0.3658, 0.6842, 0.0348], ["C", "2i", 0.4108, 0.6848, 0.4739], ["C", "2i", 0.4387, 0.2454, 0.4333], ["C", "2i", 0.4706, 0.1275, 0.3416], ["H", "2i", 0.0306, 0.3211, 0.2041], ["H", "2i", 0.0537, 0.8898, 0.557], ["H", "2i", 0.1175, 0.1216, 0.8331], ["H", "2i", 0.109, 0.675, 0.4001], ["H", "2i", 0.2689, 0.6025, 0.7162], ["H", "2i", 0.2957, 0.2824, 0.4283], ["H", "2i", 0.3467, 0.33, 0.7351], ["H", "2i", 0.3172, 1.0133, 0.7212], ["H", "2i", 0.3511, 0.4422, 0.0705], ["H", "2i", 0.4339, 0.5901, 0.4055], ["H", "2i", 0.5134, 0.9821, 0.1071], ["O", "2i", 0.1433, 0.0908, 0.2422], ["O", "2i", 0.2302, 0.9441, 0.0077], ["O", "2i", 0.4962, 0.2908, 0.0306], ["N", "2i", 0.2949, 0.5458, 0.0874]], "relaxed_in": "r²SCAN+rVV10", "starting_structure": "a measured one from the Crystallography Open Database"}, "values": {"sites": {"C1": {"Vzz_1e21_V_per_m2": 2.23, "asymmetry": 0.3}, "C2": {"Vzz_1e21_V_per_m2": 3.32, "asymmetry": 0.17}, "C3": {"Vzz_1e21_V_per_m2": 1.49, "asymmetry": 0.95}, "C4": {"Vzz_1e21_V_per_m2": -3.13, "asymmetry": 0.15}, "C5": {"Vzz_1e21_V_per_m2": 3.23, "asymmetry": 0.1}, "C6": {"Vzz_1e21_V_per_m2": 2.34, "asymmetry": 0.17}, "C7": {"Vzz_1e21_V_per_m2": 3.14, "asymmetry": 0.05}, "C8": {"Vzz_1e21_V_per_m2": 3.68, "asymmetry": 0.04}, "C9": {"Vzz_1e21_V_per_m2": 2.71, "asymmetry": 0.49}, "C10": {"Vzz_1e21_V_per_m2": 4.54, "asymmetry": 0.13}, "C11": {"Vzz_1e21_V_per_m2": 3.28, "asymmetry": 0.16}, "C12": {"Vzz_1e21_V_per_m2": 3.26, "asymmetry": 0.77}, "C13": {"Vzz_1e21_V_per_m2": 3.3, "asymmetry": 0.48}, "C14": {"Vzz_1e21_V_per_m2": 2.95, "asymmetry": 0.15}, "C15": {"Vzz_1e21_V_per_m2": 3.34, "asymmetry": 0.1}, "C16": {"Vzz_1e21_V_per_m2": 2.35, "asymmetry": 0.43}, "H1": {"Vzz_1e21_V_per_m2": 2.75, "asymmetry": 0.07, "isotope": "2H", "quadrupole_coupling_size_MHz": 0.19, "highest_NQR_line_MHz": 0.146}, "H2": {"Vzz_1e21_V_per_m2": 2.86, "asymmetry": 0.06, "isotope": "2H", "quadrupole_coupling_size_MHz": 0.198, "highest_NQR_line_MHz": 0.151}, "H3": {"Vzz_1e21_V_per_m2": 2.85, "asymmetry": 0.06, "isotope": "2H", "quadrupole_coupling_size_MHz": 0.197, "highest_NQR_line_MHz": 0.151}, "H4": {"Vzz_1e21_V_per_m2": 2.86, "asymmetry": 0.05, "isotope": "2H", "quadrupole_coupling_size_MHz": 0.198, "highest_NQR_line_MHz": 0.151}, "H5": {"Vzz_1e21_V_per_m2": 2.89, "asymmetry": 0.06, "isotope": "2H", "quadrupole_coupling_size_MHz": 0.2, "highest_NQR_line_MHz": 0.153}, "H6": {"Vzz_1e21_V_per_m2": 2.84, "asymmetry": 0.04, "isotope": "2H", "quadrupole_coupling_size_MHz": 0.196, "highest_NQR_line_MHz": 0.149}, "H7": {"Vzz_1e21_V_per_m2": 2.93, "asymmetry": 0.08, "isotope": "2H", "quadrupole_coupling_size_MHz": 0.202, "highest_NQR_line_MHz": 0.155}, "H8": {"Vzz_1e21_V_per_m2": 2.92, "asymmetry": 0.07, "isotope": "2H", "quadrupole_coupling_size_MHz": 0.202, "highest_NQR_line_MHz": 0.155}, "H9": {"Vzz_1e21_V_per_m2": 2.79, "asymmetry": 0.18, "isotope": "2H", "quadrupole_coupling_size_MHz": 0.193, "highest_NQR_line_MHz": 0.154}, "H10": {"Vzz_1e21_V_per_m2": 2.88, "asymmetry": 0.05, "isotope": "2H", "quadrupole_coupling_size_MHz": 0.199, "highest_NQR_line_MHz": 0.152}, "H11": {"Vzz_1e21_V_per_m2": 2.67, "asymmetry": 0.1, "isotope": "2H", "quadrupole_coupling_size_MHz": 0.185, "highest_NQR_line_MHz": 0.143}, "O1": {"Vzz_1e21_V_per_m2": -18.0, "asymmetry": 0.28, "isotope": "17O", "quadrupole_coupling_size_MHz": 11.2, "highest_NQR_line_MHz": 3.3}, "O2": {"Vzz_1e21_V_per_m2": -21.7, "asymmetry": 0.2, "isotope": "17O", "quadrupole_coupling_size_MHz": 13.5, "highest_NQR_line_MHz": 4.0}, "O3": {"Vzz_1e21_V_per_m2": -13.4, "asymmetry": 0.37, "isotope": "17O", "quadrupole_coupling_size_MHz": 8.28, "highest_NQR_line_MHz": 2.42}, "N": {"Vzz_1e21_V_per_m2": -6.24, "asymmetry": 0.38, "Vzz_axis": "at 87° to the line to its nearest atom, an H", "isotope": "14N", "quadrupole_coupling_size_MHz": 3.09, "highest_NQR_line_MHz": 2.61}}}, "ground_state": {"method": "r²SCAN+rVV10", "program": "dft", "energy_above_hull_meV_per_atom": 256, "magnetic_order": "none"}, "notes_on_the_results": {"notes": ["By Löwdin's projections, N's p orbital along the axis of Vzz holds 1.56 electrons, and the two across it 1.25 each on average. These counts move charge from anions to cations, so they compare only between sites with like neighbours, and to about 0.03 electron. In our tests such counts followed large changes of a gradient, but not always those of about 10%.", "Where the asymmetry is near 1, Vzz's sign and axis say little."]}, "run_times": {"this_property": ["r²SCAN+rVV10 single point with electric field gradients (62 atoms, 72 k-points): 44 s on 16 vCPUs (Intel Xeon).", "r²SCAN+rVV10 single point (62 atoms, 72 k-points): 87 s on 16 vCPUs (Intel Xeon).", "Together these used 35 vCPU-minutes."]}}